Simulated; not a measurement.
{"formula": "Ca2RhZn", "space_group": "Amm2", "property": "Bader charges", "method": {"name": "r²SCAN, with Bader's analysis of the density", "program": "our DFT code", "known_error": "In our tests on over 100 crystals, our DFT code's and VASP's mean charges of an element differed by 0.01 e in the median, and by about 0.3 e at most, in perchlorates, where our DFT code's match a calculation with all the electrons."}, "notes": ["A Bader charge is not an oxidation state: in a salt it's usually smaller, and in an alloy it also counts how the atoms share the space.", "Our own script averages the atoms' charges, and gives any maximum of the density on a bond between two like atoms of a non-metal or metalloid to those atoms.", "Electrons between the atoms, as in an electride, count as an atom's unless the density has a maximum there."], "caution": "The crystal's structure or ground state is in some doubt; see the notes after the results.", "structure": {"cell": {"a": 4.213, "b": 4.231, "c": 10.775}, "sites": [["Ca", "2a", 0, 0, 0], ["Ca", "2b", 0.5, 0, 0.2822], ["Rh", "2a", 0, 0, 0.6998], ["Zn", "2b", 0.5, 0, 0.5802]], "relaxed_in": "r²SCAN", "starting_structure": "a calculated one from the Alexandria database"}, "values": {"mean_charges_e": {"Ca": 1.31, "Rh": -1.8, "Zn": -0.83}, "mean_basin_volumes_Å3": {"Ca": 15.7, "Rh": 36.3, "Zn": 28.3}}, "ground_state": {"method": "r²SCAN", "program": "our DFT code", "energy_above_hull_meV_per_atom": 22, "magnetic_order": "none"}, "notes_on_the_results": {"notes": ["The remaining notes are on the crystal's structure and ground state.", "The crystal lies 22 meV per atom above another structure of this formula, one from Alexandria in space group P2_1/m."]}, "run_times": {"this_property": ["Our DFT code, r²SCAN single point with Bader charges (4 atoms, 2,304 k-points): 44 s on 4 vCPUs (AMD EPYC)."]}}